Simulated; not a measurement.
{"formula": "Y3HfPd12", "space_group": "P4/mmm", "property": "Bader charges", "method": {"name": "r²SCAN, with Bader's analysis of the density", "program": "our DFT code", "known_error": "In our tests on over 100 crystals, our DFT code's and VASP's mean charges of an element differed by 0.01 e in the median, and by about 0.3 e at most, in perchlorates, where our DFT code's match a calculation with all the electrons."}, "notes": ["Sites are numbered by element in the order of the structure's list, and are given only where an element's atoms differ by 0.05 e or more.", "A Bader charge is not an oxidation state: in a salt it's usually smaller, and in an alloy it also counts how the atoms share the space.", "Our own script averages the atoms' charges, and gives any maximum of the density on a bond between two like atoms of a non-metal or metalloid to those atoms.", "Electrons between the atoms, as in an electride, count as an atom's unless the density has a maximum there.", "The values leave out spin–orbit coupling."], "values": {"mean_charges_e": {"Y": 1.73, "Hf": 1.85, "Pd": -0.59}, "charges_of_unlike_sites_e": {"Pd1": -0.6, "Pd2": -0.53, "Pd3": -0.61, "Pd4": -0.58, "Pd5": -0.59}, "mean_basin_volumes_Å3": {"Y": 13.2, "Hf": 12.5, "Pd": 18.1}}, "structure": {"cell": {"a": 4.063, "c": 16.28}, "sites": [["Y", "1a", 0, 0, 0], ["Y", "2g", 0, 0, 0.2523], ["Hf", "1b", 0, 0, 0.5], ["Pd", "1c", 0.5, 0.5, 0], ["Pd", "1d", 0.5, 0.5, 0.5], ["Pd", "2h", 0.5, 0.5, 0.2548], ["Pd", "4i", 0, 0.5, 0.1271], ["Pd", "4i", 0, 0.5, 0.3827]], "relaxed_in": "r²SCAN", "starting_structure": "a calculated one from the Alexandria database"}, "ground_state": {"method": "r²SCAN", "program": "our DFT code", "energy_above_hull_meV_per_atom": 1, "magnetic_order": "none"}, "run_times": {"this_property": ["Our DFT code, r²SCAN single point with Bader charges (16 atoms, 768 k-points): 18 s on 16 vCPUs (AMD EPYC)."]}}